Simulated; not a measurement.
{"formula": "BiHfZrO6", "space_group": "Cmm2", "property": "Bader charges", "method": {"name": "r²SCAN, with Bader's analysis of the density", "program": "our DFT code", "known_error": "In our tests on over 100 crystals, our DFT code's and VASP's mean charges of an element differed by 0.01 e in the median, and by about 0.3 e at most, in perchlorates, where our DFT code's match a calculation with all the electrons."}, "notes": ["Sites are numbered by element in the order of the structure's list, and are given only where an element's atoms differ by 0.05 e or more.", "A Bader charge is not an oxidation state: in a salt it's usually smaller, and in an alloy it also counts how the atoms share the space.", "Our own script averages the atoms' charges, and gives any maximum of the density on a bond between two like atoms of a non-metal or metalloid to those atoms.", "The values leave out spin–orbit coupling."], "values": {"mean_charges_e": {"Bi": 2.34, "Hf": 2.74, "Zr": 2.7, "O": -1.3}, "charges_of_unlike_sites_e": {"Bi1": 2.04, "Bi2": 2.63, "O1": -1.27, "O2": -1.32, "O3": -1.32, "O4": -1.26, "O5": -1.27, "O6": -1.33}, "mean_basin_volumes_Å3": {"Bi": 14.9, "Hf": 10.2, "Zr": 10.3, "O": 14.4}}, "structure": {"cell": {"a": 6.924, "b": 7.049, "c": 9.979}, "sites": [["Bi", "2a", 0, 0, 0], ["Bi", "2b", 0, 0.5, 0.4992], ["Hf", "2a", 0, 0, 0.3345], ["Hf", "2b", 0, 0.5, 0.8337], ["Zr", "2a", 0, 0, 0.6664], ["Zr", "2b", 0, 0.5, 0.1636], ["O", "4d", 0.1936, 0, 0.4989], ["O", "4d", 0.2033, 0, 0.1883], ["O", "4d", 0.2042, 0, 0.8124], ["O", "4e", 0, 0.3028, 0.338], ["O", "4e", 0, 0.3055, 0.6625], ["O", "4e", 0, 0.3228, 0.9977]], "relaxed_in": "r²SCAN", "starting_structure": "a calculated one from the Alexandria database"}, "ground_state": {"method": "r²SCAN", "program": "our DFT code", "energy_above_hull_meV_per_atom": 87, "magnetic_order": "none"}, "notes_on_the_results": {"notes": ["The remaining notes are on the crystal's structure and ground state.", "At its size, the gap in r²SCAN is typically 20 to 40% too narrow, by our tests, and can be under half the real one."]}, "run_times": {"this_property": ["Our DFT code, r²SCAN single point with Bader charges (18 atoms, 180 k-points): 77 s on 4 vCPUs (Intel Xeon)."]}}